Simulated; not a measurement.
{"formula": "Ag2Au5Zn5", "space_group": "C2/m", "property": "relaxed structure and formation energy", "method": {"name": "r²SCAN", "program": "dft", "known_error": "On alloys and other crystals with few anions or none in our tests, it missed measured formation enthalpies by 0.05 eV per atom and volumes by 1.5% on average. Its competing phases and elements may have used any of our builds. Put on one zero, their energies agreed within 0.13 meV per atom in nine of ten, but about one magnetic run in fifty ended in another state."}, "notes": ["A learned potential took the relaxation's first steps, and DFT finished it. No distortion of lower symmetry was looked for, except any that an order of spins or orbitals brings, so the crystal may be unstable against one.", "The values with spin–orbit coupling rest on a further run, with no atom moved. All the others leave it out.", "The hull is built from a list of measured and predicted phases of these elements, in the same method. Most of those were relaxed by a learned potential and then loosely by DFT, which in a few left the potential's cell as it was.", "In our tests the cohesive energies of 22 transition metals missed by 0.4 eV per atom on average, and a compound carries its elements' errors in proportion.", "The states at the Fermi level are averaged over about 0.1 eV.", "A label such as Au1 counts that element's sites, in the structure's order.", "The formation energy is relative to fcc Ag, fcc Au and hcp Zn.", "Our list of phases has no other structure of this formula, so none was compared."], "values": {"formation_energy_eV_per_atom": -0.16, "energy_above_hull_meV_per_atom": 40, "cohesive_energy_eV_per_atom": 2.68, "band_gap_eV": 0.0, "states_at_fermi_level_per_eV_per_atom": 0.26, "unenhanced_sommerfeld_coefficient_mJ_per_K2_per_mol_of_atoms": 0.62, "density_g_per_cm3": 13.12, "volume_Å3_per_atom": 16.11, "magnetic_order": "none", "formation_energy_with_spin_orbit_eV_per_atom": -0.167, "band_gap_with_spin_orbit_eV": 0.0, "states_at_fermi_level_with_spin_orbit_per_eV_per_atom": 0.27, "dimensions_of_bonding": 3, "is_polar": false, "nearest_neighbours_Å": {"Au–Zn": 2.61, "Ag–Zn": 2.73}, "neighbours": {"Ag": "5 Zn at 2.73 to 2.90 Å and 7 Au at 2.83 to 2.99 Å [cuboctahedron]", "Au1": "6 Zn (4 at 2.73 and 2 at 2.87 Å), 4 Ag at 2.84 Å and 2 Au at 2.97 Å [cuboctahedron]", "Au2": "7 Zn at 2.61 to 2.99 Å, 3 Au (1 at 2.85, 1 at 2.97 and 1 at 3.06 Å) and 2 Ag at 2.94 Å [cuboctahedron]", "Au3": "5 Zn (2 at 2.70, 2 at 2.78 and 1 at 2.82 Å), 3 Ag (2 at 2.83 and 1 at 2.99 Å) and 4 Au (1 at 2.85, 2 at 2.95 and 1 at 3.06 Å) [cuboctahedron]", "Zn1": "8 Au (4 at 2.70 and 4 at 2.99 Å), 2 Zn at 2.85 Å and 2 Ag at 2.90 Å [cuboctahedron]", "Zn2": "6 Au at 2.70 to 2.87 Å, 2 Ag at 2.73 Å and 4 Zn (1 at 2.85, 2 at 2.94 and 1 at 3.12 Å) [cuboctahedron]", "Zn3": "5 Au (1 at 2.61 and 4 at 2.73 Å), 2 Ag at 2.77 and 2.89 Å and 5 Zn (2 at 2.88, 2 at 2.94 and 1 at 3.12 Å) [cuboctahedron]"}, "shortest_distances_of_other_pairs_Å": {"Ag–Ag": 3.87}, "lowest_mixture_of_other_formulas": [{"formula": "AgAuZn", "space_group": "P6_3/mmc", "share_of_atoms": 0.5, "formation_energy_eV_per_atom": -0.169, "structure_is_by_analogy": true}, {"formula": "AuZn", "space_group": "P2_13", "share_of_atoms": 0.5, "formation_energy_eV_per_atom": -0.232, "structure_is_by_analogy": true}], "energy_above_that_mixture_meV_per_atom": 40}, "structure": {"cell": {"a": 11.976, "b": 3.866, "c": 9.333, "beta": 116.54}, "sites": [["Ag", "4i", 0.4197, 0, 0.7507], ["Au", "2a", 0, 0, 0], ["Au", "4i", 0.1114, 0, 0.7726], ["Au", "4i", 0.1557, 0, 0.4967], ["Zn", "2d", 0, 0.5, 0.5], ["Zn", "4i", 0.2459, 0, 0.2643], ["Zn", "4i", 0.3398, 0, 0.0012]], "relaxed_in": "r²SCAN", "before_relaxation": {"source": "a calculated one from the Alexandria database", "space_group": "C2/m", "cell": {"a": 12.185, "b": 3.888, "c": 9.457, "beta": 116.72}, "sites": [["Ag", "4i", 0.4194, 0, 0.7507], ["Au", "2a", 0, 0, 0], ["Au", "4i", 0.109, 0, 0.7706], ["Au", "4i", 0.1565, 0, 0.4973], ["Zn", "2d", 0, 0.5, 0.5], ["Zn", "4i", 0.2453, 0, 0.2618], ["Zn", "4i", 0.3389, 0, 0.0005]]}}, "notes_on_the_results": {"notes": ["The AuZn in the mixture lies 10 meV per atom below a measured form, which is in space group Pm-3m (COD 1510322).", "No lower state came from starting with parallel spins."]}, "run_times": {"relaxation_and_ground_state": ["The learned potential PET-MAD, first guess at the structure, which DFT may not use (12 atoms): 19 s on 4 vCPUs (Intel Xeon).", "r²SCAN single point, 2 runs (12 atoms): 16 s (48 k-points, spin-polarised) and 26 s (189 k-points, light settings) on 4 vCPUs (Intel Xeon).", "r²SCAN single point, 3 runs (12 atoms): from 8 s to 12 s (both of those: 189 k-points, spin-polarised, light settings) on 16 vCPUs (AMD EPYC), summing to 32 s.", "r²SCAN relaxation, 2 runs (12 atoms, 6 steps): 24 s (480 k-points) and 27 s (240 k-points) on 16 vCPUs.", "r²SCAN single point with band energies (12 atoms, 240 k-points, bands at 314 k-points): 25 s on 16 vCPUs (AMD EPYC).", "r²SCAN single point with density of states (12 atoms, 108 k-points, 864-point k-mesh for the density of states): 16 s on 16 vCPUs (Intel Xeon).", "r²SCAN+SOC single point with density of states (12 atoms, 108 k-points, 864-point k-mesh for the density of states): 46 s on 16 vCPUs (AMD EPYC).", "Together these used 49 vCPU-minutes."]}}